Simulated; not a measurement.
{"formula": "K2Cu2US4", "space_group": "C2/m", "property": "relaxed structure and formation energy", "method": {"name": "r²SCAN", "program": "dft", "known_error": "On compounds of Pa to Cm in our tests, with or without rVV10, it missed over 50 measured formation enthalpies by 0.07 to 0.08 eV per atom and 147 volumes by 2.2% on average. Its competing phases and elements may have used any of our builds. Put on one zero, their energies agreed within 0.13 meV per atom in nine of ten, but about one magnetic run in fifty ended in another state."}, "notes": ["A learned potential took the relaxation's first steps, and DFT finished it. No distortion of lower symmetry was looked for, except any that an order of spins or orbitals brings, so the crystal may be unstable against one.", "The values with spin–orbit coupling rest on a further run, with no atom moved and the spins started along c. All the others leave it out. With Pa to Cm we haven't tested the coupling's effect on the formation energy against measurement, and it can differ much between functionals and between programs.", "The hull is built from a list of measured and predicted phases of these elements, in the same method. Most of those were relaxed by a learned potential and then loosely by DFT, which in a few left the potential's cell as it was.", "In our tests the cohesive energies of 22 transition metals missed by 0.4 eV per atom on average, and a compound carries its elements' errors in proportion.", "In our tests the cohesive energies of Th to Cm missed by up to 1 eV per atom.", "A label such as S1 counts that element's sites, in the structure's order.", "The formation energy is relative to bcc K, fcc Cu, α-U and orthorhombic S₈.", "Our list of phases has no other structure of this formula, so none was compared.", "A partly filled 5f shell has several states in r²SCAN, and a calculation can end in one that is up to 0.1 eV per atom above the lowest, with another gap and another ranking of the magnetic orders.", "The moments on uranium are the spins alone, without the orbital moment, which opposes the spin and is usually as large or larger. The real moments on uranium, and their order, may be quite different, or they may vanish.", "Uranium has no stable isotope, so this crystal is radioactive.", "Its gap is called direct or indirect in the zone of the magnetic cell, which is twice as large as the crystal's primitive cell and folds its bands. r²SCAN puts the filled 5f levels of uranium too high and the empty ones too low, so the real gap may be much wider than r²SCAN's.", "r²SCAN can choose the wrong magnetic order, or give one to a crystal that really has none."], "caution": "Some of these results are doubtful; see the notes after them.", "structure": {"cell": {"a": 14.323, "b": 3.96, "c": 7.561, "beta": 110.1}, "sites": [["K", "4i", 0.1355, 0, 0.5631], ["Cu", "4i", 0.3184, 0, 0.0144], ["U", "2a", 0, 0, 0], ["S", "4i", 0.1999, 0, 0.172], ["S", "4i", 0.478, 0, 0.2336]], "relaxed_in": "r²SCAN", "before_relaxation": {"source": "a calculated one, made by putting other elements into a structure from the Materials Project or the Crystallography Open Database and relaxing it with the learned potential PET-OMat", "space_group": "C2/m", "cell": {"a": 14.329, "b": 3.932, "c": 7.58, "beta": 109.73}, "sites": [["K", "4i", 0.1356, 0, 0.5626], ["Cu", "4i", 0.3192, 0, 0.0135], ["U", "2a", 0, 0, 0], ["S", "4i", 0.1993, 0, 0.1732], ["S", "4i", 0.4787, 0, 0.2317]]}}, "values": {"formation_energy_eV_per_atom": -1.312, "energy_above_hull_meV_per_atom": 0, "cohesive_energy_eV_per_atom": 4.29, "band_gap_eV": 0.58, "gap_is_direct": false, "least_direct_gap_eV": 0.63, "density_g_per_cm3": 4.71, "volume_Å3_per_atom": 22.37, "magnetic_order": "antiferromagnetic", "kind_of_order_is_decided_in_this_method": false, "net_moment_μB_per_formula_unit": 0.0, "formation_energy_with_spin_orbit_eV_per_atom": -1.308, "band_gap_with_spin_orbit_eV": 0.57, "dimensions_of_bonding": 3, "is_polar": false, "nearest_neighbours_Å": {"Cu–S": 2.32, "U–S": 2.71, "K–S": 3.2}, "neighbours": {"K": "7 S at 3.20 to 3.39 Å", "Cu": "4 S (1 at 2.32 and 3 at 2.39 Å), 2 Cu at 2.74 Å and 2 U at 3.30 Å [CuS₄ tetrahedron]", "U": "6 S (2 at 2.71 and 4 at 2.74 Å) and 4 Cu at 3.30 Å [US₆ octahedron]", "S1": "3 Cu at 2.39 Å, 1 U at 2.71 Å and 3 K (2 at 3.20 and 1 at 3.39 Å)", "S2": "1 Cu at 2.32 Å, 2 U at 2.74 Å and 4 K (2 at 3.26 and 2 at 3.37 Å)"}, "shortest_distances_of_other_pairs_Å": {"K–Cu": 3.52, "K–K": 3.67, "U–U": 3.96}, "lowest_mixture_of_other_formulas": [{"formula": "K6Cu12U2S15", "space_group": "Ia-3d", "share_of_atoms": 0.432, "formation_energy_eV_per_atom": -0.968, "structure_is_from": "the Materials Project"}, {"formula": "K2US3", "space_group": "C2/m", "share_of_atoms": 0.37, "formation_energy_eV_per_atom": -1.766, "structure_is_by_analogy": true}, {"formula": "KCuUS3", "space_group": "Cmcm", "share_of_atoms": 0.148, "formation_energy_eV_per_atom": -1.503, "structure_is_from": "the Materials Project"}, {"formula": "Cu", "share_of_atoms": 0.049}], "energy_above_that_mixture_meV_per_atom": -17}, "notes_on_the_results": {"notes": ["Through its 4 S, Cu shares edges with 2 Cu and 2 U, and corners with 2 Cu (Cu–S–Cu 112°) and 1 U. Through its 6 S, U shares edges with 4 Cu and 2 U, and corners with 2 Cu. That count leaves out K.", "The relaxed crystal is itself among the listed phases, one from Alexandria.", "The magnetic order is undecided, since the lowest states are too close to rank with confidence.", "The gap depends on the order: in r²SCAN and on the same k-points, another state, with a net moment of 2.0 μB per formula unit, has a gap that is 0.14 eV narrower.", "Spin–orbit coupling changes the gap by at most a third, and on average narrows the direct gaps by under a third of the least one, so the bands are taken not to be inverted by it."]}, "run_times": {"relaxation_and_ground_state": ["The learned potential PET-OMat, first guess at the structure, which DFT may not use (9 atoms): 8 s on 4 vCPUs (AMD EPYC).", "r²SCAN single point, 3 runs (9 atoms): from 10 s (96 k-points, light settings) to 21 s (60 k-points, spin-polarised) on 4 vCPUs (AMD EPYC), summing to 50 s.", "r²SCAN single point, 15 runs (spin-polarised): from 10 s (9 atoms, 160 k-points, light settings) to 76 s (36 atoms, 48 k-points, light settings) on 16 vCPUs, summing to 6.5 min.", "r²SCAN relaxation (9 atoms, 108 k-points, spin-polarised, 8 steps): 92 s on 16 vCPUs (AMD EPYC).", "r²SCAN single point with band energies, 3 runs (18 atoms, spin-polarised): from 14 s (40 k-points, bands at 10 k-points) to 45 s (120 k-points, bands at 98 k-points) on 16 vCPUs (AMD EPYC), summing to 87 s.", "r²SCAN+SOC single point with band energies, 2 runs (18 atoms, 40 k-points): 41 s (bands at 10 k-points) and 62 s (with a search for the band edges over many further k-points) on 16 vCPUs (AMD EPYC).", "Together these used 3.0 vCPU-hours."]}}